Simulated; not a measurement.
{"formula": "DyCuGe", "space_group": "P6_3mc", "property": "relaxed structure and ground state", "method": {"name": "r²SCAN0", "program": "our DFT code", "in_general": "The crystal is relaxed with density functional theory in our DFT code, a plane-wave PAW code, using r²SCAN0, a hybrid of r²SCAN with a quarter of exact exchange, with spin. DFT starts from a learned potential's guess (PET-MAD or PET-OMat) where that lies near the starting structure, and from the starting structure too where the guess goes far. A few collinear magnetic orders are tried wherever a moment survives, and the relaxation keeps the starting symmetry unless such an order lowers it. All this is at 0 K, for perfectly ordered crystals, without zero-point energy, spin–orbit coupling, a Hubbard U or long-range dispersion forces. Here r²SCAN relaxes each crystal first and searches its magnetic orders. r²SCAN0 then relaxes it again on a coarser k-mesh, and its energy is corrected to the usual mesh by the change that r²SCAN shows between the two. In HSE06, where we tested it, that leaves an error of about 2 meV per atom in an insulator, and up to 20 in a metal. Where both functionals give a crystal no moments and a gap of over 0.15 eV, and r²SCAN shows that the coarser mesh displaces its structure, that is corrected in the same way.", "caveats": ["Holding 4f in the core can leave false steps in formation energy against La and Lu, which keep it in the valence. We haven't measured them in r²SCAN0. A frozen 4f shell overstates the lanthanides' contraction. In our r²SCAN tests against measured cells, insulators' volumes were typically 2% too large with Pr or Nd and 1 to 2% too small with Dy to Tm, against 0.5% too large with Y, La or Lu.", "Our PAW files hold the 4f electrons of Dy in the core, as those of a trivalent ion, so its 4f moments and levels are left out unless a method treats that shell by name."]}, "notes": ["Dy is calculated as trivalent, with its 4f electrons held in the core, so their moment and levels are left out. Its PAW file is pslibrary's, regenerated by Quantum ESPRESSO 7.5's atomic code with an added f projector that was set by agreement with VASP.", "Holding 4f in the core can leave false steps in formation energy against La and Lu, which keep it in the valence. We haven't measured them in r²SCAN0. A frozen 4f shell overstates the lanthanides' contraction. In our r²SCAN tests against measured cells, insulators' volumes were typically 2% too large with Pr or Nd and 1 to 2% too small with Dy to Tm, against 0.5% too large with Y, La or Lu.", "r²SCAN0 began from r²SCAN's result, and ran on a coarser k-mesh. Its energy is corrected to the usual mesh by the change that r²SCAN shows between the two, which in a metal leaves it uncertain by 5 to 20 meV per atom."], "structure": {"cell": {"a": 4.225, "c": 7.256}, "sites": [["Dy", "2a", 0, 0, 0], ["Cu", "2b", "1/3", "2/3", 0.2235], ["Ge", "2b", "1/3", "2/3", 0.7747]], "relaxed_in": "r²SCAN0", "starting_structure": "a calculated one from the Materials Project", "before_relaxation": {"space_group": "P6_3mc", "cell": {"a": 4.232, "c": 7.203}, "sites": [["Dy", "2a", 0, 0, 0], ["Cu", "2b", "1/3", "2/3", 0.2139], ["Ge", "2b", "1/3", "2/3", 0.7758]]}}, "values": {"volume_Å3_per_atom": 18.69, "density_g_per_cm3": 8.85, "formation_energy_eV_per_atom": -0.83, "band_gap_eV": 0.0, "magnetic_order_without_4f_moments": "none"}, "notes_on_the_results": {"notes": ["Relaxed DyCuGe: space group P6_3mc, 6 atoms in the primitive cell, 18.69 Å³ per atom, 8.85 g/cm³", "Neighbours: Dy has 6 Cu (3 at 2.93 and 3 at 3.16 Å), 6 Ge (3 at 2.94 and 3 at 3.15 Å) and 2 Dy at 3.63 Å. Cu has 3 Ge at 2.47 Å and 6 Dy (3 at 2.93 and 3 at 3.16 Å). Ge has 3 Cu at 2.47 Å and 6 Dy (3 at 2.94 and 3 at 3.15 Å).", "Formation energy: −0.830 eV per atom, from hcp Dy (space group P6_3/mmc, with weak ferromagnetic 5d moments in r²SCAN0), fcc Cu (space group Fm-3m) and Ge (space group Fd-3m).", "Magnetism: no moments. Dy's 4f moment is left out, since its 4f electrons are held in the core. No lower state with moments came from a search in r²SCAN.", "r²SCAN had relaxed the crystal to 18.71 Å³ per atom.", "Band gap (r²SCAN0): none, so it is a metal."]}, "run_times": {"this_calculation": ["The learned potential PET-OMat, first guess at the structure, which DFT may not use (6 atoms): 9 s on 4 vCPUs (Intel Xeon).", "Our DFT code, r²SCAN single point, 7 runs (6 atoms): from 10 s (144 k-points) to 21 s (1,008 k-points) on 4 vCPUs, summing to 1.8 min.", "Our DFT code, r²SCAN relaxation (6 atoms, 405 k-points, 7 steps): 21 s on 4 vCPUs (AMD EPYC).", "Our DFT code, r²SCAN0 relaxation (6 atoms, 144 k-points, 6 steps): 11 min on 16 vCPUs (Intel Xeon).", "Together these used 3.0 vCPU-hours."]}}